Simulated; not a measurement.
{"formula": "Ni2SbAs3", "space_group": "Pm", "property": "electric field gradients and quadrupole couplings", "method": {"name": "r²SCAN", "program": "our DFT code", "known_error": "In our tests on 74 crystals, 83 quadrupole couplings of various elements lay typically 10% from the measured ones, and within 25% four times in five, though small ones can be far off."}, "notes": ["The gradients are for atoms at rest. Vzz is the tensor's principal value of largest size. A coupling is the size of eQVzz/h, for the isotope's tabulated quadrupole moment Q (Stone, IAEA, INDC(NDS)-0833, 2021). A site's number counts its element's sites in the structure's order.", "Spin–orbit coupling is left out, which can move the gradients at and beside Sb. In our tests it moved some heavy elements' by next to nothing, and Bi's in Bi₂Se₃ by over half."], "caution": "Some of these results are doubtful; see the notes after them.", "structure": {"cell": {"a": 4.84, "b": 3.654, "c": 5.921, "beta": 91.34}, "sites": [["Ni", "1a", 0, 0, 0], ["Ni", "1b", 0.4759, 0.5, 0.5178], ["Sb", "1a", 0.7839, 0, 0.376], ["As", "1a", 0.2131, 0, 0.6531], ["As", "1b", 0.2887, 0.5, 0.1358], ["As", "1b", 0.7002, 0.5, 0.881]], "relaxed_in": "r²SCAN", "starting_structure": "a calculated one from the Open Quantum Materials Database"}, "values": {"sites": {"Ni1": {"Vzz_1e21_V_per_m2": 0.33, "asymmetry": 0.23, "isotope": "61Ni", "quadrupole_coupling_size_MHz": 1.31, "highest_NQR_line_MHz": 0.66}, "Ni2": {"Vzz_1e21_V_per_m2": 1.3, "asymmetry": 0.54, "isotope": "61Ni", "quadrupole_coupling_size_MHz": 5.1, "highest_NQR_line_MHz": 2.67}, "Sb": {"Vzz_1e21_V_per_m2": 9.66, "asymmetry": 0.92, "isotope": "121Sb", "quadrupole_coupling_size_MHz": 127, "highest_NQR_line_MHz": 34.0}, "As1": {"Vzz_1e21_V_per_m2": 8.4, "asymmetry": 0.25, "Vzz_axis": "at 88° to its shortest bond (to Ni)", "isotope": "75As", "quadrupole_coupling_size_MHz": 63.2, "highest_NQR_line_MHz": 31.9}, "As2": {"Vzz_1e21_V_per_m2": 7.41, "asymmetry": 0.18, "Vzz_axis": "at 86° to its shortest bond (to Ni)", "isotope": "75As", "quadrupole_coupling_size_MHz": 55.7, "highest_NQR_line_MHz": 28.0}, "As3": {"Vzz_1e21_V_per_m2": 7.64, "asymmetry": 0.17, "Vzz_axis": "towards a neighbouring As", "isotope": "75As", "quadrupole_coupling_size_MHz": 57.5, "highest_NQR_line_MHz": 28.9}}}, "ground_state": {"method": "r²SCAN", "program": "our DFT code", "energy_above_hull_meV_per_atom": 23, "magnetic_order": "none"}, "notes_on_the_results": {"notes": ["By Löwdin's projections, As1's p orbital along the axis of Vzz holds 1.07 electrons, and the two across it 1.25 each on average; As2's p orbital along the axis of Vzz holds 1.05 electrons, and the two across it 1.22 each on average; As3's p orbital along the axis of Vzz holds 1.03 electrons, and the two across it 1.21 each on average. These counts move charge from anions to cations, so they compare only between sites with like neighbours, and to about 0.03 electron. In our tests an imbalance of under 0.2 electron followed the gradient poorly.", "The gradient at Ni1 and Ni2 is less sure than the known error says. In our repeats of gradients over 0.3 × 10²¹ V/m² that passed our other checks, our DFT code's and VASP's sizes differed by over a quarter at 17 of 48 sites of Ni and 12 of 44 of Ir, against 4% of all others.", "At Ni1, Ni2 and Sb, a coarser mesh of k-points may change the gradient by up to a quarter, or by 0.04 × 10²¹ V/m² where it is small.", "Where the asymmetry is near 1, Vzz's sign and axis say little."]}, "run_times": {"this_property": ["Our DFT code, r²SCAN single point with electric field gradients, 2 runs (6 atoms): 29 s (1,760 k-points) and 63 s (3,696 k-points) on 16 vCPUs (AMD EPYC).", "Our DFT code, r²SCAN single point (6 atoms, 840 k-points): 67 s on 4 vCPUs (AMD EPYC).", "Together these used 29 vCPU-minutes."]}}